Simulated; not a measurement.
{"formula": "Ag2SeO4", "space_group": "I-42m", "property": "spin–orbit splittings at the band edges", "method": {"name": "r²SCAN with spin–orbit coupling", "program": "dft", "known_error": "In our tests on 11 semiconductors with no atom heavier than tellurium, r²SCAN's split-off energies were typically 5% under the measured ones (in Carrier and Wei, arXiv:cond-mat/0403409), while its gaps are usually too narrow, and its spin splittings have had only one test against measurement (Sakano et al., arXiv:1205.3005)."}, "notes": ["The bands, and so the gap, were made self-consistent with spin–orbit coupling, with no atom moved.", "Coordinates of k are in the reciprocal axes of the conventional cell.", "The remaining notes are on the crystal's structure and ground state.", "r²SCAN puts Cu's and Ag's filled d levels too high, so such a compound's gap is typically 0.8 to 1.5 eV too narrow, and can close."], "values": {"r²SCAN_gap_without_the_coupling_eV": 0.51, "r²SCAN_gap_with_the_coupling_eV": 0.49, "valence_top_at": "zone-boundary point k = (1, 0, 0)", "conduction_bottom_at": "Γ", "valence_spin_splitting_meV": 0, "valence_spin_splitting_coefficient_α_eV_Å": "under 0.05", "conduction_spin_splitting_meV": 0, "conduction_spin_splitting_coefficient_α_eV_Å": "under 0.05"}, "structure": {"cell": {"a": 6.122, "c": 5.948}, "sites": [["Ag", "4d", 0, 0.5, 0.25], ["Se", "2a", 0, 0, 0], ["O", "8i", 0.1587, 0.1587, 0.1558]], "relaxed_in": "r²SCAN", "starting_structure": "a calculated one from the Alexandria database"}, "ground_state": {"method": "r²SCAN", "program": "dft", "energy_above_hull_meV_per_atom": 29, "magnetic_order": "none"}, "notes_on_the_results": {"notes": ["Without the coupling, neither edge is a threefold level that lies clear of the other bands, so no split-off energy is given.", "Spins at the valence edge: the band's two branches lie within 1 meV of each other. Near the zone-boundary point k = (1, 0, 0) they have no splitting that is linear in k, or one with a coefficient under 0.05 eV Å. The fit gives about 0.029, which is too small to be resolved here.", "Spins at the conduction edge: the band's two branches lie within 1 meV of each other. Near Γ they have no splitting that is linear in k, or one with a coefficient under 0.05 eV Å. The fit gives about 0.026, which is too small to be resolved here.", "The remaining notes are on the crystal's structure and ground state.", "The crystal lies 29 meV per atom above another structure of this formula, a measured one (COD 7209359) in space group Fddd."]}, "run_times": {"this_property": ["r²SCAN+SOC single point with band energies (7 atoms, 5×5×5 k-mesh, with a search for the band edges over many further k-points): 7 s on 16 vCPUs (AMD EPYC)."]}}